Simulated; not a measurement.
{"formula": "NaSc(BH4)4", "space_group": "Cmcm", "property": "refractive index and optical absorption", "method": {"name": "r²SCAN by independent particles, moved to HSE06's gap, without excitons, local fields, phonons or spin–orbit coupling", "program": "dft", "known_error": "In our tests on 54 crystals with direct gaps over 1.2 eV, it missed the refractive index measured below the gap by 3% on average, while Abbe numbers were about a quarter too high, and absorption near the edge was often only half the measured."}, "notes": ["The onsets share the error of HSE06's gap. In our tests on 19 crystals other than halides to which it gave over 6 eV, HSE06 missed the measured gap, mostly an edge of absorption, by 0.65 eV on average, and was usually too narrow.", "Coordinates of k are in the reciprocal axes of the conventional cell.", "The remaining notes are on the crystal's structure and ground state.", "The gap in r²SCAN is typically 20 to 30% too narrow, by our tests."], "structure": {"cell": {"a": 8.065, "b": 11.863, "c": 8.91}, "sites": [["Na", "4a", 0, 0, 0], ["Sc", "4c", 0, 0.35, 0.25], ["B", "8f", 0, 0.2386, 0.0387], ["B", "8g", 0.2347, 0.4632, 0.25], ["H", "8f", 0, 0.1835, 0.5737], ["H", "8f", 0, 0.3395, 0.0078], ["H", "8g", 0.1411, 0.019, 0.25], ["H", "8g", 0.2345, 0.8618, 0.25], ["H", "16h", 0.1226, 0.2217, 0.1182], ["H", "16h", 0.1486, 0.4826, 0.1394]], "relaxed_in": "r²SCAN", "starting_structure": "a calculated one from the Materials Project"}, "values": {"refractive_index_at_long_wavelengths": 1.61, "electronic_permittivity": 2.58, "refractive_index_at_589_nm": 1.63, "birefringence_at_long_wavelengths": 0.003, "birefringence_at_589_nm": 0.003, "abbe_number": 36, "onset_of_direct_absorption_at_1_per_μm_eV": 6.55, "onset_above_band_gap_eV": 0.16, "onset_of_direct_absorption_at_10_per_μm_eV": 6.63, "direct_absorption_at_589_nm_per_μm": 0, "efficiency_of_an_ideal_solar_cell_0.5_μm_thick_by_direct_absorption_percent": 0.0}, "ground_state": {"method": "r²SCAN", "program": "dft", "energy_above_hull_meV_per_atom": 0, "magnetic_order": "none"}, "notes_on_the_results": {"notes": ["Every transition is moved up by 0.97 eV, which makes the least direct gap 6.42 eV, as in HSE06. The band gap in HSE06 is 6.39 eV, and without phonons nothing is absorbed between the two.", "The transition across r²SCAN's least direct gap, at a point near k = (0, 1, 0.18), is forbidden or nearly so: its Kane energy 2|p|²/m is under 0.01 eV. The first transition at that point whose mean Kane energy is 1 eV or more lies 0.17 eV higher.", "Some polarisation reaches 1 per μm at 6.53 eV, and at 6.62 eV all of them do, a spread of 0.09 eV. By axis, it is first reached at 6.53 eV along a, 6.55 eV along b and 6.62 eV along c.", "Up to 13 eV, the mean ε₂, smoothed, has peaks of 7.0 at 7.0 eV, 2.2 at 7.9 eV and 4.0 at 11.2 eV."]}, "run_times": {"this_property": ["HSE06 single point with band energies (44 atoms, 3×3×3 k-mesh, bands at 9 k-points): 24 s on 16 vCPUs (AMD EPYC).", "r²SCAN single point with independent-particle optics, 2 runs (44 atoms, 48 k-points): 12 s (1 k-point for the optics, 81 empty bands) and 71 s (115 empty bands) on 16 vCPUs (AMD EPYC).", "Together these used 29 vCPU-minutes."]}}